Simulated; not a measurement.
{"molecule": "Zr(NEtMe)3", "what": "The cross section and rate for the ionisation of tris(ethylmethylamido)zirconium by electrons, with its polarisability, in the gas", "formula": "C9H24N3Zr", "ligands": {"NEtMe": "ethylmethylamido"}, "about": "Each species is calculated as one molecule in vacuum, in its lowest form found. Molecules are chosen to fill series, and some have never been made.", "series": ["The ions of M(NEtMe)3, in the gas", "The ions of ZrX3, in the gas", "The ions of ZrCl₃₋ₙ(NEtMe)ₙ, in the gas", "The ions of Zr(NEtMe)ₙ, in the gas"], "method": {"structure": "The lowest form found of the neutral, a doublet, from starts that the learned potential OrbMol-v2 proposed. It was relaxed in ωB97X-D3(BJ), in PySCF.", "cross_section": "The binary-encounter-Bethe (BEB) model of Kim and Rudd (Phys. Rev. A 50, 3954), a formula with no fitted constant, on the binding and kinetic energies of Hartree–Fock orbitals from PySCF 2.15.1. Those are in def2-TZVP. The level with the largest share (99%) of the orbital that ωB97X-D3(BJ)'s ion lacks is moved to ωB97M-V's vertical ionisation energy, as is any that lies above that, and the others keep Hartree–Fock's energies, which are often too deep. The rates depend strongly on those levels, so they're rougher than the peak. It's the total over all the ions that a collision gives, but leaves out excitation followed by autoionisation. Orbitals of like energies are listed together. Atoms beyond Ne have that basis uncontracted, and SBKJC core potentials, after Huo and Kim (Chem. Phys. Lett. 319, 576). Ionisation from those cores is left out.", "on_G₀W₀'s_levels": "The same sum, on ωB97X-D3(BJ)'s orbitals in that basis, with their binding energies from PySCF's G₀W₀ (density-fitted, by analytic continuation), and with no level moved. Each estimates a band of the photoelectron spectrum, without spin–orbit coupling, though beyond about 20 eV a real band often breaks up into satellites. Levels that DFT puts deeper than 40 eV only keep DFT's energies, and are marked so. A level's make-up is Löwdin's, in the free atoms' orbitals. Each spin has levels of its own, which only roughly stand for the ion's multiplets.", "dipole_and_polarisability": "ωB97M-V without its VV10 term, in PySCF, with all electrons in x2c-TZVPPall and diffuse functions. The polarisability is the electronic part alone, from the dipole in small static fields."}, "checks_against_measurements": ["On 1 measured peak cross section of a transition metal's compound, BEB on Hartree–Fock's levels is off by 0.30 Å² (2.0%), but that is too few to judge. BEB on G₀W₀'s levels is off by 9.7%.", "The rates, and the cross sections away from the peak, aren't checked.", "On 23 measured first photoelectron bands of transition metals' compounds (mostly closed shells), G₀W₀ is off by a mean of 0.25 eV (2.6%) and at most 0.7 eV, which passes the limit of 5% that was set beforehand. Their deeper levels aren't checked.", "On 16 measured polarisabilities (of hydrides, halides, three metallocenes and OsO4), ωB97M-V is off by a mean of 0.31 Å³ (3.6%), which passes the limit of 6% that was set beforehand, as do its trends. It had no case like this one, so this counts as unchecked."], "vertical_ionisation_energy_eV": {"ωB97M-V": 5.16, "PBE0-D3(BJ)": 5.13, "r²SCAN-D4": 5.11, "B2GP-PLYP-D3(BJ)": 5.04}, "Hartree–Fock_orbitals_[binding_eV,kinetic_eV,electrons]": [[6.4, 25.8, 1, "moved to the ionisation energy"], [8.8, 39.7, 2], [9.2, 38.8, 3], [9.3, 39.1, 1], [12.0, 42.2, 6], [13.3, 32.7, 9], [13.3, 36.9, 2], [13.4, 29.2, 1], [14.2, 30.4, 6], [15.4, 26.7, 6], [16.1, 30.1, 4], [16.6, 30.6, 8], [17.1, 25.2, 5], [17.4, 24.1, 1], [21.5, 37.4, 6], [24.0, 38.0, 6], [27.3, 36.7, 6], [31.7, 46.2, 6], [39.4, 41.7, 1], [40.7, 40.1, 5], [67.6, 27.6, 2], [305.7, 436.0, 18], [422.0, 601.9, 6]], "BEB_cross_section_Å²": {"8 eV": 1.01, "10 eV": 1.95, "12 eV": 3.25, "15 eV": 6.3, "20 eV": 13.6, "30 eV": 24.7, "50 eV": 34.0, "70 eV": 36.0, "100 eV": 35.1, "200 eV": 27.8, "500 eV": 16.3, "1000 eV": 9.88}, "its_peak": {"eV": 74, "Å²": 36.1}, "BEB_rate_coefficient_for_Maxwellian_electrons_m³_per_s": {"kT = 2 eV": {"value": 2.9e-15, "with_the_methods'_highest_and_lowest_ionisation_energies": [2.9e-15, 3.1e-15]}, "kT = 3 eV": {"value": 1.3e-14, "with_the_methods'_highest_and_lowest_ionisation_energies": [1.3e-14, 1.3e-14]}, "kT = 5 eV": {"value": 5.8e-14, "with_the_methods'_highest_and_lowest_ionisation_energies": [5.8e-14, 5.9e-14]}, "kT = 10 eV": {"value": 2.6e-13, "with_the_methods'_highest_and_lowest_ionisation_energies": [2.6e-13, 2.6e-13]}}, "on_G₀W₀'s_levels": {"G₀W₀_levels_[binding_eV,kinetic_eV,electrons,make-up]": [[5.3, 26.1, 1, "58% Zr 4d, 28% Zr 5s"], [7.8, 40.8, 2, "70% N 2p"], [8.2, 39.8, 4, "63% N 2p"], [10.7, 43.9, 6, "43% N 2p, 22% C 2p"], [12.4, 30.7, 6, "53% C 2p, 42% H 1s"], [12.4, 36.9, 6, "62% C 2p, 23% H 1s"], [13.2, 31.1, 6, "53% C 2p, 36% H 1s"], [14.3, 27.2, 6, "59% C 2p, 32% H 1s"], [14.8, 30.2, 4, "57% C 2p, 23% H 1s"], [15.3, 31.0, 8, "54% C 2p, 21% H 1s"], [15.7, 26.0, 5, "56% C 2p, 24% H 1s"], [15.9, 24.5, 1, "57% C 2p, 24% H 1s"], [19.0, 38.3, 6, "30% H 1s, 28% C 2p"], [21.2, 39.1, 6, "39% C 2s, 33% H 1s"], [23.8, 37.7, 6, "53% C 2s, 26% H 1s"], [26.8, 46.7, 6, "37% N 2s, 31% C 2s"], [35.2, 40.4, 4, "96% Zr 4p"], [35.6, 40.0, 2, "94% Zr 4p"], [59.4, 27.7, 2, "96% Zr 4s", "DFT's"], [279.8, 435.5, 18, "99% C 1s", "DFT's"], [391.1, 601.4, 6, "100% N 1s", "DFT's"]], "BEB_cross_section_Å²": {"8 eV": 0.947, "10 eV": 2.57, "12 eV": 4.43, "15 eV": 8.73, "20 eV": 17.8, "30 eV": 30.3, "50 eV": 40.1, "70 eV": 41.8, "100 eV": 40.3, "200 eV": 31.5, "500 eV": 18.3, "1000 eV": 11.0}, "its_peak": {"eV": 70, "Å²": 41.8}, "BEB_rate_coefficient_for_Maxwellian_electrons_m³_per_s": {"kT = 2 eV": 3.4e-15, "kT = 3 eV": 1.6e-14, "kT = 5 eV": 7.5e-14, "kT = 10 eV": 3.2e-13}, "agreement": "Its first level, at 5.30 eV, is 3% above ωB97M-V's vertical ionisation energy. Its peak is 16% above that on Hartree–Fock's levels, and its rate at kT = 3 eV is 28% above theirs."}, "in_ωB97M-V": {"dipole_moment_D": 0.39, "mean_polarisability_Å³": 29.6}, "atoms_in_ωB97X-D3(BJ)_Å": "Zr 0.000 0.000 0.000; C -2.291 0.464 2.100; C -2.521 -0.928 1.519; N -1.586 -1.231 0.452; C -1.829 -2.530 -0.142; H -3.031 0.697 2.881; H -1.291 0.557 2.556; H -2.382 1.235 1.314; H -3.562 -0.998 1.143; H -2.441 -1.682 2.332; H -2.838 -2.596 -0.597; H -1.090 -2.743 -0.931; H -1.753 -3.344 0.606; C 3.331 -0.801 -0.976; C 2.310 -0.996 -2.088; N 0.973 -0.632 -1.671; C -0.020 -0.822 -2.716; H 3.059 -1.388 -0.085; H 4.333 -1.115 -1.307; H 3.388 0.256 -0.675; H 2.608 -0.398 -2.973; H 2.322 -2.055 -2.420; H -0.073 -1.876 -3.057; H -1.032 -0.550 -2.352; H 0.174 -0.188 -3.602; C 1.107 -1.376 3.052; C 1.647 0.029 2.815; N 1.238 0.542 1.528; C 1.840 1.814 1.177; H 0.006 -1.391 3.029; H 1.464 -2.065 2.270; H 1.433 -1.764 4.030; H 1.310 0.703 3.631; H 2.755 0.012 2.876; H 1.552 2.635 1.862; H 1.513 2.132 0.161; H 2.947 1.763 1.154", "run_times": ["ωB97X-D3(BJ) relaxations of a neutral species, with its vibrations, and its single points in four functionals and with spin–orbit coupling, and its ions at that structure, its Hartree–Fock orbitals and its dipole in small fields, in PySCF (37 atoms): 5,562 s on 16 vCPUs (AMD EPYC).", "ωB97X-D3(BJ) single points of a neutral and its cation, with the neutral's Hartree–Fock orbitals and G0W0 levels, in PySCF (37 atoms): 1,657 s on 32 vCPUs (Intel Xeon)."]}